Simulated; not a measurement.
{"formula": "TiPt3Zn2", "space_group": "P4/mmm", "property": "magnetic ordering temperature, exchange couplings and magnons", "method": {"name": "r²SCAN linear response, with a classical Monte Carlo", "program": "The DFT code and UppASD 6.0.2"}, "notes": ["The spins are turned slightly, with all the electrons free to relax, and the energy is mapped on E = −Σ J e·e over pairs of unit vectors, so a positive J favours parallel spins.", "The Curie–Weiss temperature is much rougher than an ordering temperature, and can have the wrong sign where couplings compete.", "A coupling's neighbours are the number of such pairs that an atom of its first site has, on average.", "The values leave out spin–orbit coupling.", "The remaining notes are on the crystal's structure and ground state.", "r²SCAN can give a metal moments that are too large, or that the real one lacks, and can choose the wrong order."], "caution": "Some of these results are doubtful; see the notes after them.", "structure": {"cell": {"a": 2.861, "c": 10.678}, "sites": [["Ti", "1a", 0, 0, 0], ["Pt", "1d", 0.5, 0.5, 0.5], ["Pt", "2h", 0.5, 0.5, 0.1733], ["Zn", "2g", 0, 0, 0.3398]], "relaxed_in": "r²SCAN", "starting_structure": "a calculated one from the Alexandria database"}, "values": {"neel_temperature_K": 109, "mean_field_temperature_K": 428, "curie_weiss_temperature_K": 426, "model_keeps_the_order": true, "magnon_bandwidth_meV": 680, "mean_spins_with_what_they_induce_μB": {"Ti": 0.79}, "chief_couplings": [{"pair": "Ti–Ti", "distance_Å": 2.86, "neighbours": 4, "spins": "parallel", "J_meV": 36.5}, {"pair": "Ti–Ti", "distance_Å": 4.05, "neighbours": 4, "spins": "parallel", "J_meV": -5.6}, {"pair": "Ti–Ti", "distance_Å": 5.72, "neighbours": 4, "spins": "parallel", "J_meV": -1.1}, {"pair": "Ti–Ti", "distance_Å": 6.4, "neighbours": 8, "spins": "parallel", "J_meV": -0.7}, {"pair": "Ti–Ti", "distance_Å": 8.58, "neighbours": 4, "spins": "parallel", "J_meV": -2.5}, {"pair": "Ti–Ti", "distance_Å": 10.68, "neighbours": 2, "spins": "opposed", "J_meV": -1.3}]}, "ground_state": {"method": "r²SCAN", "program": "dft", "energy_above_hull_meV_per_atom": 38, "magnetic_order": "antiferromagnetic", "kind_of_order_is_decided_in_this_method": false}, "notes_on_the_results": {"notes": ["In this calculation it is a metal.", "All of one atom's couplings add up to: Ti +111 meV. In such a sum each counts as positive where it favours this order. The model fades them out between 12 and 24 Å, and each sum is of the faded ones, though the chief couplings are given whole. In the model, parallel spins lie 0.22 meV per spin above this order, with the structure held.", "In the model this order is stable against every small turn, so no spiral, canting or other order lies lower.", "Moments this small change their size as they turn, which the model leaves out, so the temperatures may be wrong by a factor of two or more. Couplings that oppose this order cancel 33% of those that favour it. The Monte Carlo's figure is sensitive to errors in that share.", "The magnons are from linear spin-wave theory without anisotropy, and long waves travel at 1.8 km/s in the fastest direction. The long waves' speed in the slowest direction couldn't be settled. But the long waves depend too much on distant couplings for that to be given as a value. The higher magnons would be broadened by the electrons' spin flips. The model holds these small moments at a fixed size, so its magnons may be far off.", "The response is on a k-mesh of 867 points, with a smearing of 0.1 eV.", "A metal's distant couplings converge slowly. In our test on 142 metals of up to 16 atoms, by the force theorem, a k-mesh 1.5 times as fine, with the couplings faded out by 36 Å, changed the mean-field temperature by a median 1%. It changed those stiffnesses and magnon speeds that we would give as values by a median 3%, and one in ten by over 14%, and it reversed the order's stability against small turns in 9 of the metals.", "The remaining notes are on the crystal's structure and ground state.", "The magnetic order is undecided, since the lowest states are too close to rank with confidence."]}, "run_times": {"this_property": ["r²SCAN single point (12 atoms, 98 k-points, spin-polarised, light settings): 13 s on 4 vCPUs (AMD EPYC).", "r²SCAN single point with exchange couplings (12 atoms, 867 k-points, spin-polarised): 8.6 min on 16 vCPUs (Intel Xeon).", "UppASD, classical Heisenberg Monte Carlo temperature scan with the model's ground state and spin waves (2 spins and 664 couplings per cell, supercells of some thousands of spins): 8.6 min on 2 vCPUs (AMD EPYC).", "Together these used 2.6 vCPU-hours."]}}